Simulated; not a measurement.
{"formula": "Rb2Cu2US4", "space_group": "C2/m", "property": "refractive index and optical absorption", "method": {"name": "r²SCAN by independent particles, moved to HSE06's gap, without excitons, local fields, phonons or spin–orbit coupling", "program": "dft", "known_error": "We have no test on magnets, and in our tests on 54 other crystals with direct gaps over 1.2 eV, it missed the refractive index measured below the gap by 3% on average."}, "notes": ["Spin–orbit coupling, which is left out, splits a partly filled f shell, and may change the gap and this spectrum markedly.", "The onsets share the error of HSE06's gap. We have no test on such magnets, and in our tests on four magnetic dioxides of actinides HSE06 missed the measured gap by 0.3 eV on average.", "The remaining notes are on the crystal's structure and ground state.", "A partly filled 5f shell has several states in r²SCAN, and a calculation can end in one that is up to 0.1 eV per atom above the lowest, with another gap and another ranking of the magnetic orders.", "The ground state's moments on uranium are the spins alone, without the orbital moments that spin–orbit coupling brings. The real moments on uranium, and their order, may be quite different, or they may vanish.", "r²SCAN puts the filled 5f levels of uranium too high and the empty ones too low, so the real gap may be much wider than r²SCAN's.", "r²SCAN can choose the wrong magnetic order, or give one to a crystal that really has none."], "caution": "Some of these results are doubtful; see the notes after them.", "values": {"refractive_index_at_long_wavelengths": 2.32, "electronic_permittivity": 5.36, "refractive_index_at_589_nm": 2.52, "refractive_index_at_589_nm_by_polarisation": {"nearly perpendicular to the ab plane": 2.21, "at 3° from a": 2.63, "along b": 2.68}, "birefringence_at_long_wavelengths": 0.302, "birefringence_at_589_nm": 0.472, "abbe_number": null, "onset_of_direct_absorption_at_1_per_μm_eV": 2.58, "onset_above_band_gap_eV": 0.42, "onset_of_direct_absorption_at_10_per_μm_eV": 2.63, "direct_absorption_at_589_nm_per_μm": 0, "efficiency_of_an_ideal_solar_cell_0.5_μm_thick_by_direct_absorption_percent": 11.0}, "structure": {"cell": {"a": 14.443, "b": 3.999, "c": 7.809, "beta": 109.32}, "sites": [["Rb", "4i", 0.1369, 0, 0.5617], ["Cu", "4i", 0.3198, 0, 0.0162], ["U", "2a", 0, 0, 0], ["S", "4i", 0.1973, 0, 0.16], ["S", "4i", 0.4774, 0, 0.2249]], "relaxed_in": "r²SCAN", "starting_structure": "a calculated one from the Alexandria database"}, "ground_state": {"method": "r²SCAN", "program": "dft", "energy_above_hull_meV_per_atom": 0, "magnetic_order": "antiferromagnetic", "kind_of_order_is_decided_in_this_method": false}, "notes_on_the_results": {"notes": ["Every transition is moved up by 1.51 eV, which makes the least direct gap 2.16 eV, as in HSE06. That is also its band gap.", "The transition across r²SCAN's least direct gap is forbidden or nearly so: its Kane energy 2|p|²/m is under 0.01 eV. No transition at that point up to 3.0 eV higher has a mean Kane energy of 1 eV.", "Direct absorption that is under 1 per μm, but can still matter in a thick piece, begins at the least direct gap of 2.16 eV.", "Some polarisation reaches 1 per μm at 2.48 eV, and each has done so by 2.87 eV. But they don't all reach it at once until 3.09 eV.", "Up to 9 eV, the mean ε₂, smoothed by 0.1 eV, has peaks of 2.4 at 2.7 eV, 3.1 at 3.7 eV, 4.4 at 5.1 eV and 4.7 at 6.4 eV.", "The mean index rises by 0.3869 from 656 to 486 nm, for an Abbe number of 3.9, which doesn't count, since the crystal absorbs at or near those wavelengths.", "Sunlight (AM1.5G) offers 11.3 mA/cm² above the band gap of 2.16 eV, of which a film 500 nm thick on a mirror, with no reflection at its front, absorbs 6.5. With only the radiative loss of a perfect absorber with that gap, a film's efficiency would be 11.0%. That is as uncertain as the absorption near the edge.", "The shift exceeds the gap that it corrects, so the strength of the absorption near the edge is uncertain. Where that absorption is strong, the index is uncertain too, even at long wavelengths. In a magnet one shift for all transitions is crude, and those within an ion's own shell, which colour many such crystals, are missing. With uranium, spin–orbit coupling could lower the edge by anything from almost nothing to about 1.2 eV, and no value from this spectrum is corrected for that. If p, d or f levels of uranium form a band edge, spin–orbit coupling mixes them, which can brighten a weak or forbidden transition, though not one that parity forbids, and can shrink the spread between polarisations. r²SCAN misplaces the f levels of uranium, so the transitions from or to them are unreliable.", "The remaining notes are on the crystal's structure and ground state.", "The magnetic order is undecided, since the lowest states are too close to rank with confidence.", "The gap depends on the order: in r²SCAN and on the same k-points, another state, with a net moment of 2.0 μB per formula unit, has a gap that is 0.12 eV narrower."]}, "run_times": {"this_property": ["HSE06 single point (18 atoms, 24 k-points, spin-polarised): 20 min on 16 vCPUs (Intel Xeon).", "HSE06 single point (18 atoms, 24 k-points, spin-polarised): 46 min on 32 vCPUs (Intel Xeon).", "PBEsol+U single point, with its SCF unconverged (18 atoms, 12 k-points, spin-polarised): 82 s on 4 vCPUs (Intel Xeon).", "PBEsol+U single point, 2 runs (18 atoms, 12 k-points, spin-polarised): 45 s to 3.6 min each on 4 vCPUs (Intel Xeon).", "PBEsol+U search for the lowest filling of the orbitals (18 atoms, 12 k-points, spin-polarised, light settings): 11 min on 4 vCPUs (Intel Xeon).", "r²SCAN single point with independent-particle optics, 2 runs (18 atoms, 120 k-points, spin-polarised): 1.8 min (1 k-point for the optics, 51 empty bands) and 38 min (103 empty bands, k·p interpolation between the k-points) on 16 vCPUs (Intel Xeon).", "Together these used 42 vCPU-hours."]}}